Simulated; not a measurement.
{"formula": "MgIn2F4", "space_group": "C2/c", "property": "surface energy and band edges", "of": {"face": "(0 1 0)", "termination": "2 F, with 2 In at 0.75 Å beneath it as cut"}, "method": {"name": "r²SCAN on a slab, with HSE06 for the band edges that are marked so", "program": "dft", "known_error": "In our tests on ten faces, ionisation energies were on average 0.4 eV off in HSE06 and 0.8 in r²SCAN, and up to 1.1 and 1.7 too low (MgO), and seven faces' affinities 0.3 and 0.4 eV off on average, and up to 0.9 and 1.2; the surface energy is untested."}, "notes": ["The cut breaks 14.6 In–F (2.34 to 2.49 Å) bonds per nm², for the two new faces together.", "The slab is bare and stoichiometric. A learned potential (PET-OMat) chose its cut and starting positions, from which r²SCAN relaxed it, with its middle held. A reconstruction may have been missed.", "The remaining notes are on the crystal's structure and ground state.", "The gap of a halide in r²SCAN is typically 25 to 35% too narrow, by our tests."], "caution": "Some of these results are doubtful; see the notes after them.", "values": {"surface_energy_J_per_m2": 0.27, "ionisation_energy_eV": 4.14, "electron_affinity_eV": 2.64, "ionisation_energy_hse06_eV": 4.17, "electron_affinity_hse06_eV": 2.36, "gap_at_face_eV": 1.51, "tensile_surface_stress_averaged_over_directions_N_per_m": 0.0, "outer_atoms_move_out_from_slab_middle_A": {"F": -0.04}}, "structure": {"cell": {"a": 10.373, "b": 8.504, "c": 5.287, "beta": 93.5}, "sites": [["Mg", "4e", 0, 0.0866, 0.25], ["In", "8f", 0.1584, 0.3557, 0.7373], ["F", "8f", 0.0975, 0.0869, 0.5864], ["F", "8f", 0.1333, 0.2325, 0.1263]], "relaxed_in": "r²SCAN", "starting_structure": "a calculated one from the Alexandria database", "slab": {"atoms": 70, "thickness_A": 21.3, "surface_cell": {"a": 5.29, "b": 10.37, "gamma": 93.5}}}, "ground_state": {"method": "r²SCAN", "program": "dft", "energy_above_hull_meV_per_atom": 63, "magnetic_order": "none"}, "notes_on_the_results": {"notes": ["Relaxing moves In atoms by up to 2.2 Å, so the values are of a face that has rearranged, and may no longer end as it was cut.", "Another cut of this face gives 0.2 J/m².", "The remaining notes are on the crystal's structure and ground state.", "The crystal's relaxation began in space group P-1 with 14 atoms in the primitive cell, and ended within 0.03 Å of the higher symmetry of space group C2/c."]}, "run_times": {"this_property": ["The learned potential PET-OMat, first guess at the structure, which DFT may not use (14 atoms): 11 s on 4 vCPUs (AMD EPYC).", "The learned potential PET-OMat, screening and relaxations of candidate slabs, 3 runs (at most 128 atoms): from 57 s (1 face) to 4.6 min (15 faces) on 16 vCPUs (Intel Xeon), summing to 6.8 min.", "r²SCAN relaxation in a fixed cell, 10 runs (cell with vacuum): from 10 s (28 atoms, 12 k-points, 7 steps) to 92 s (42 atoms, 8 k-points, 9 steps) on 16 vCPUs, summing to 7.0 min.", "r²SCAN single point, 12 runs (cell with vacuum): from 6 s (28 atoms, 12 k-points) to 39 s (42 atoms, 8 k-points) on 16 vCPUs, summing to 4.5 min.", "r²SCAN single point, 6 runs: from 10 s (14 atoms, 60 k-points) to 23 s (28 atoms, 6 k-points, cell with vacuum) on 4 vCPUs (Intel Xeon), summing to 1.8 min.", "r²SCAN single point with band energies, 5 runs (cell with vacuum): from 34 s to 90 s (both of those: 70 atoms, 8 k-points, bands at 22 k-points) on 16 vCPUs, summing to 5.2 min.", "r²SCAN single point with band energies, 2 runs (14 atoms, bands at 1 k-point): 16 s (36 k-points) and 20 s (48 k-points) on 4 vCPUs (Intel Xeon).", "HSE06 single point with band energies (14 atoms, 48 k-points, bands at 3 k-points): 10 s on 16 vCPUs (AMD EPYC).", "HSE06 single point, 5 runs (6 k-points, cell with vacuum): from 17 s (28 atoms) to 2.6 min (42 atoms) on 16 vCPUs, summing to 6.0 min.", "Together these used 8.1 vCPU-hours.", "These runs were for 5 cuts of its faces together."]}}